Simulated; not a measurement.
{"formula": "SrMg2Al2N4", "space_group": "Cm", "property": "lattice thermal conductivity", "of": {"temperature_K": 600}, "method": {"name": "the phonons' Boltzmann equation with three-phonon, four-phonon and isotope scattering, and wave-like tunnelling between branches, on forces from r²SCAN", "program": "The DFT code, phono3py 4.13 and FourPhonon 1.3, with our own scripts for the force constants", "known_error": "In our test of r²SCAN near 300 K on 44 crystals that are bonded in three dimensions, it lay typically 13% above single crystals' measured values and 50% above polycrystals', and one in ten was off by a factor of 2."}, "notes": ["The crystal is taken as perfectly ordered, and any mixing of its elements on one kind of site, as in a solid solution, would usually lower the conductivity, and greatly if their masses differ widely.", "The conductivity is a mean over directions, for the perfect lattice as it is at 0 K, whether or not that survives to this temperature.", "The force constants were fitted to the forces in 158 randomly displaced supercells, with Born charges found by perturbation theory with r²SCAN.", "The strongest bonds set the cubic forces' share, which says little of a loosely held atom.", "The carriers' medians are weighted by the heat that each mode carries, and that of the free path needn't be the product of the other two. These medians follow whichever modes still carry the heat, so more scattering can raise them.", "Branches are counted from the lowest at each wavevector.", "The phonons' mesh has 1,050 wavevectors, and a listed mode's share of the heat is that of all its equivalent wavevectors together. The modes nearest Γ also stand for the longer waves that the mesh misses, so their shares, and those of the lowest frequencies, depend on the mesh.", "Tunnelling between branches is in the conductivity, and is left out of the shares of the heat and of the medians.", "Wavevectors q are in the reciprocal axes of the conventional cell.", "The remaining notes are on the crystal's structure and ground state.", "The gap in r²SCAN is typically 20 to 30% too narrow, by our tests."], "caution": "The crystal's structure or ground state is in some doubt; see the notes after the results.", "values": {"conductivity_W_per_m_K": 6.3, "conductivity_by_axis_W_per_m_K": {"a": 5.2, "b": 8.8, "c": 5.1}, "principal_conductivities_W_per_m_K": [5.0, 5.2, 8.8], "isotopically_pure_conductivity_W_per_m_K": 6.4, "conductivity_in_100_nm_grains_W_per_m_K": 4.9, "conductivity_by_axis_within_one_100_nm_grain_W_per_m_K": {"a": 3.8, "b": 7.1, "c": 3.7}, "frequency_below_which_heat_is_carried_in_100_nm_grains_cm-1": {"50%": 174, "90%": 440}, "percent_of_heat_by_the_lowest_three_branches_in_100_nm_grains": 44, "lattice_thermal_diffusivity_mm2_per_s": 2.1, "isochoric_heat_capacity_MJ_per_m3_K": 3.05, "heat_carriers": {"median_free_path_nm": 8.3, "median_speed_km_per_s": 3.6, "median_lifetime_ps": 2.9, "percent_of_heat_capacity_that_carries_half_the_heat": 1.5}, "frequency_below_which_heat_is_carried_cm-1": {"50%": 102, "90%": 398}, "percent_of_heat_by_frequency_cm-1": {"0 to 50": 17, "50 to 100": 33, "100 to 150": 8, "150 to 200": 10, "200 to 250": 7, "250 to 300": 6, "300 to 350": 5, "350 to 400": 5, "400 to 450": 3, "450 to 500": 3, "over 500": 5}, "percent_of_heat_by_branch": {"1": 17, "2": 21, "3": 19, "4": 5, "5": 5, "6": 5, "7 to 27": 28}, "modes_that_carry_the_most_heat": [{"branch": 3, "at": "q = (0, 1/15, 0)", "equivalent_wavevectors": 2, "frequency_cm-1": 56, "speed_km_per_s": 7.9, "lifetime_ps": 24, "percent_of_heat": 3.3}, {"branch": 3, "at": "q = (1/5, 0, −1/7)", "equivalent_wavevectors": 2, "frequency_cm-1": 51, "speed_km_per_s": 8.0, "lifetime_ps": 24, "percent_of_heat": 3.0}, {"branch": 2, "at": "q = (1/5, 1/15, −1/7)", "equivalent_wavevectors": 4, "frequency_cm-1": 47, "speed_km_per_s": 4.8, "lifetime_ps": 23, "percent_of_heat": 2.0}, {"branch": 2, "at": "q = (0, 1/15, 0)", "equivalent_wavevectors": 2, "frequency_cm-1": 33, "speed_km_per_s": 4.9, "lifetime_ps": 36, "percent_of_heat": 1.9}, {"branch": 3, "at": "q = (1/5, 1/15, −1/7)", "equivalent_wavevectors": 4, "frequency_cm-1": 73, "speed_km_per_s": 6.9, "lifetime_ps": 10, "percent_of_heat": 1.8}, {"branch": 2, "at": "q = (1/5, 0, −1/7)", "equivalent_wavevectors": 2, "frequency_cm-1": 31, "speed_km_per_s": 4.7, "lifetime_ps": 41, "percent_of_heat": 1.7}, {"branch": 1, "at": "q = (0, 1/15, 1/7)", "equivalent_wavevectors": 4, "frequency_cm-1": 49, "speed_km_per_s": 4.5, "lifetime_ps": 21, "percent_of_heat": 1.6}, {"branch": 3, "at": "q = (1/5, 0, 0)", "equivalent_wavevectors": 2, "frequency_cm-1": 68, "speed_km_per_s": 7.7, "lifetime_ps": 11, "percent_of_heat": 1.6}], "heat_capacity_weighted_anharmonic_linewidth_percent_of_frequency": 2.0, "cubic_forces_at_classical_thermal_displacements_percent_of_harmonic": 19, "four_phonon_percent_of_heat_carrying_phonons_scattering": 10, "tunnelling_percent_of_conductivity": 7}, "structure": {"cell": {"a": 11.489, "b": 3.316, "c": 8.168, "beta": 134.59}, "sites": [["Sr", "2a", 0, 0, 0], ["Mg", "2a", 0.1788, 0, 0.5511], ["Mg", "2a", 0.6438, 0, 0.8252], ["Al", "2a", 0.3765, 0, 0.1855], ["Al", "2a", 0.8151, 0, 0.4577], ["N", "2a", 0.2653, 0, 0.871], ["N", "2a", 0.4005, 0, 0.6285], ["N", "2a", 0.5988, 0, 0.347], ["N", "2a", 0.7996, 0, 0.2108]], "relaxed_in": "r²SCAN", "starting_structure": "a calculated one, made by putting other elements into a structure from the Materials Project or the Crystallography Open Database and relaxing it with the learned potential PET-OMat"}, "ground_state": {"method": "r²SCAN", "program": "dft", "energy_above_hull_meV_per_atom": 14, "magnetic_order": "none"}, "notes_on_the_results": {"notes": ["The direction of the lowest principal value lies 4° from the normal to a and b.", "The conductivity would be 11% higher without four-phonon scattering, and 1% lower in the relaxation-time approximation.", "Our own correction for the longest sound waves, which phono3py's mesh samples poorly, gives 12% of the conductivity.", "The grains' walls are taken to scatter every phonon. The conductivity in grains includes 0.47 W/(m K) of tunnelling, which was calculated again with the walls' scattering added to the modes' widths. The values by axis within one grain include tunnelling.", "Tunnelling isn't calculated again for the mean values without four-phonon scattering and with one isotope of each element, but is held at 0.47 W/(m K).", "By the fitted force constants, the lowest optical mode at Γ is 111 cm⁻¹, moving the atoms mostly along b, with 64% of its kinetic energy on Sr, 13% on N, 12% on Al and 10% on Mg; and the lowest mode of the waves that double the cell, at q = (0, 0, 1/2), is 80 cm⁻¹, moving the atoms mostly along b, with 94% of its kinetic energy on Sr. A mode can be low because its atoms are heavy, so these shares needn't show which atom is held most loosely.", "A separate calculation of its harmonic spectrum, by frozen waves, found no imaginary mode at its own wavevectors.", "The remaining notes are on the crystal's structure and ground state.", "The crystal lies 14 meV per atom above another structure of this formula, one from our own calculations in space group P4/m."]}, "run_times": {"this_property": ["Drawing of randomly displaced supercells: 2 s on 4 vCPUs (AMD EPYC).", "r²SCAN single point, 160 runs: from 6 s (27 atoms, 2×2×2 k-mesh) to 22 s (45 atoms, 2×2×2 k-mesh) on 4 vCPUs (AMD EPYC), summing to 34 min.", "r²SCAN single point, 2 runs (45 atoms, 12 k-points): 7 to 10 s each on 16 vCPUs (AMD EPYC).", "r²SCAN DFPT permittivity and Born charges with their ground state (9 atoms, 81 k-points, further k-points of its own for the field's response): 14 s on 16 vCPUs (AMD EPYC).", "phono3py and FourPhonon, phonon Boltzmann transport with three-phonon scattering and randomly sampled four-phonon processes, after a fit of force constants to given forces (9 atoms, 1,050 three-phonon q-points): 5.0 min on 16 vCPUs (AMD EPYC).", "Together these used 3.7 vCPU-hours."]}}